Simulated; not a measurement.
{"formula": "Bi2MgHfO6", "space_group": "R3", "property": "spin–orbit splittings at the band edges", "method": {"name": "r²SCAN with spin–orbit coupling", "program": "dft", "known_error": "In our tests on 11 semiconductors with no atom heavier than tellurium, r²SCAN's split-off energies were typically 5% under the measured ones (in Carrier and Wei, arXiv:cond-mat/0403409), while its gaps are usually too narrow, and its spin splittings have had only one test against measurement (Sakano et al., arXiv:1205.3005)."}, "notes": ["The bands, and so the gap, were made self-consistent with spin–orbit coupling, with no atom moved.", "Coordinates of k are in the reciprocal axes of the conventional cell.", "The remaining notes are on the crystal's structure and ground state.", "With spin–orbit coupling a gap in r²SCAN is usually too narrow, so it needn't be nearer the real one than the gap without."], "structure": {"cell": {"a": 5.723, "c": 14.336}, "sites": [["Bi", "3a", 0, 0, 0], ["Bi", "3a", 0, 0, 0.4974], ["Mg", "3a", 0, 0, 0.7142], ["Hf", "3a", 0, 0, 0.2148], ["O", "9b", 0.0991, 0.3613, 0.7781], ["O", "9b", 0.1048, 0.7502, 0.2783]], "relaxed_in": "r²SCAN", "starting_structure": "a guess, made by putting other elements into a known structure and scaling its cell"}, "values": {"r²SCAN_gap_without_the_coupling_eV": 3.54, "r²SCAN_gap_with_the_coupling_eV": 3.07, "valence_top_at": "near k = (0.35, −0.19, 0.42)", "conduction_bottom_at": "near k = (0.11, 0.42, 1.03)", "valence_spin_splitting_meV": 19, "conduction_spin_splitting_meV": 230, "conduction_spin_splitting_coefficient_α_eV_Å": 0.98}, "ground_state": {"method": "r²SCAN", "program": "dft", "energy_above_hull_meV_per_atom": 39, "magnetic_order": "none"}, "notes_on_the_results": {"notes": ["Without the coupling, neither edge is a threefold level that lies clear of the other bands, so no split-off energy is given.", "Spins at the valence edge: the band's two branches lie 19 meV apart. The edge is a valley away from the k-points at which time reversal makes them meet, so it has no linear coefficient.", "Spins at the conduction edge: the band's two branches lie 234 meV apart. The edge lies 0.124 Å⁻¹ from the zone-boundary point k = (0, 0.5, 1), where time reversal makes them meet, and 64 meV lower than the band there. Near that point they part by 2αk, with a linear coefficient α of 0.98 eV Å roughly along [3 −1 0], 0.22 roughly along [1 2 1], and next to nothing at right angles to both. The spins keep mostly to one axis, along [1 2 −3]. Their component along it makes up 95% of their squared length, with each direction of k weighted by its splitting squared. The points that are equivalent to it, or nearly, have other axes, and over them all the share is 91%. Rashba's pattern makes up 62% of the spins' squared length, with the same weights.", "The remaining notes are on the crystal's structure and ground state.", "Without spin–orbit coupling, a wide gap in r²SCAN of an oxide of Bi is typically within about 10% of the measured edge of absorption."]}, "run_times": {"this_property": ["r²SCAN+SOC single point with band energies (10 atoms, 4×4×4 k-mesh, with a search for the band edges over many further k-points): 19 s on 16 vCPUs (AMD EPYC)."]}}